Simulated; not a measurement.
{"formula": "MgNb2C", "space_group": "P6_3/mmc", "property": "plasma frequency and Fermi velocity", "method": {"name": "r²SCAN", "program": "The DFT code and BoltzTraP2 26.3.1", "known_error": "In our tests on 28 metals, its plasma frequencies missed the measured ones by 13% in the median and were mostly too high, most of all in the magnets Fe and FeSn, at 1.7 and 2.6 times the measured."}, "notes": ["BoltzTraP2 interpolated the bands from 340 irreducible k-points. The sums over the Fermi surface are at 300 K, without spin–orbit coupling. The plasma frequency is Drude's, unscreened. All electrons are taken to have one mean free path λ, which isn't calculated. Correlations that make electrons heavier are left out."], "structure": {"cell": {"a": 3.146, "c": 14.947}, "sites": [["Mg", "2c", "1/3", "2/3", 0.25], ["Nb", "4f", "1/3", "2/3", 0.5806], ["C", "2a", 0, 0, 0]], "relaxed_in": "r²SCAN", "starting_structure": "a calculated one from the Alexandria database"}, "values": {"plasma_frequency_eV": 2.4, "rms_fermi_velocity_1e5_m_per_s": 3.28, "resistivity_times_mean_free_path_1e-16_ohm_m2": 32.1, "lowest_plasma_frequency_eV": 2.23, "highest_plasma_frequency_eV": 2.71, "resistivity_times_mean_free_path_along_best_axis_1e-16_ohm_m2": 27.1, "resistivity_times_mean_free_path_along_worst_axis_1e-16_ohm_m2": 35.3}, "ground_state": {"method": "r²SCAN", "program": "dft", "energy_above_hull_meV_per_atom": 98, "magnetic_order": "none"}, "notes_on_the_results": {"notes": ["The plasma frequency is 2.23 eV in the ab plane and 2.71 along c, with a root mean square of 2.40. On their own k-mesh, these sums have 0.33 states per eV and atom at the Fermi level.", "The resistivity times λ is 35.3 × 10⁻¹⁶ Ω m² in the ab plane and 27.1 along c, with a harmonic mean of 32.1."]}, "run_times": {"this_property": ["r²SCAN single point with band energies, 2 runs (8 atoms, 441 k-points): 9 s (bands at 81 k-points) and 12 s (bands at 144 k-points) on 4 vCPUs (AMD EPYC).", "r²SCAN single point with band energies, 3 runs (8 atoms, 441 k-points): from 7 s (bands at 340 k-points) to 8 s (bands at 320 k-points) on 16 vCPUs, summing to 22 s.", "BoltzTraP2, band interpolation and Boltzmann transport, 3 runs (8 atoms, 5 bands): from 4 s (144 irreducible k-points) to 5 s (340 irreducible k-points) on 4 vCPUs (AMD EPYC), summing to 14 s.", "Together these used 8.2 vCPU-minutes."]}}